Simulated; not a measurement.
{"fragment": "CH3C(O)CHCHCHCHCH", "formula": "C7H8O", "face": "Mo(110)", "about": "Part of a network of reactions for the thermal atomic layer deposition of Mo on itself. The slab was cut from the crystal at rev-vdW-DF2's lattice (a = 3.149 Å), and is 6.7 Å thick, with its lowest 50% of atoms held. In rev-vdW-DF2's tests of this slab with Cl, CO and an adatom, a finer k-mesh than the energies' moved an energy of adsorption by up to 0.03 eV (1.5%), a wider cell (where the site was the same) by 0.02 eV (0.8%), and more held layers by 0.02 eV (0.9%), where the percentages are of those energies' mean size. ", "method": "Plane-wave PAW DFT. rev-vdW-DF2 made the structures and vibrations, from starts that learned potentials proposed, and r²SCAN+rVV10, optB88-vdW and RPBE are single points on those structures. optB88-vdW is close kin to rev-vdW-DF2, so their agreement shows little, and RPBE has no dispersion, so it binds large fragments too weakly. A star marks what is adsorbed. Each fragment is alone in its cell on a clean face, where a film that grows is crowded and rough. Energies are electronic, with no zero-point energy unless they say so. The slab is Mo64, with its lowest 32 atoms held, in a cell of 1.12 nm² by 25 Å, with a dipole correction. Its k-mesh is 2×2 shifted for structures and 3×3 for energies, which are extrapolated from a Gaussian smearing of 0.2 eV. Each energy had a search for lower electronic states. rev-vdW-DF2's also tested for a magnet, and the other methods have spin only where it found one. Free molecules and solids were relaxed in rev-vdW-DF2 too, in cells and meshes of their own, and each method has one cutoff for them and the slab. Atoms count as bonded within 1.22 times the sum of their covalent radii plus 0.1 Å, and hollows of different stacking aren't told apart. Wavenumbers are with the slab held still, so by the reduced mass the stretch of a bond to one of its atoms is too low, by up to about half where that atom is much the lighter.", "search": "The learned potential PET-MAD relaxed 112 starts, which were made by docking it at random sites. It then tried 96 changes to the lowest. Another learned potential relaxed 144 more starts. DFT relaxed 4 of the proposed structures.", "known_errors": ["Against 9 binding energies of H, O and small molecules on Ru, Rh and Ir, derived from measurements, the mean absolute error was 0.33 eV (29% of the mean size) in rev-vdW-DF2, 0.49 (43%) in r²SCAN+rVV10, 0.33 (29%) in optB88-vdW and 0.29 (25%) in RPBE. In rev-vdW-DF2, all of them were too strong. RPBE's error is mostly that of NH₃ and two alkanes, which it binds too weakly or not at all. In rev-vdW-DF2, 7 differences between them of over 0.2 eV (0.61 on average) were 25% off, and 100% had the right sign. So rev-vdW-DF2 missed our pass mark (0.2 eV and 25%, with differences under 50% off and 85% right in sign). Trends between faces are barely tested. No measured case had a halogen, a precursor or a large ligand, or was on Mo or a compound.", "A random 75 early fragments were searched again, about three times as hard and from another seed. In rev-vdW-DF2 that found a state over 0.1 eV lower (3% of a mean formation energy) in 6 of them, by at most 0.8 eV. The larger ones among them had had about 50 to 65 starts on PET-MAD, where later ones have 112."], "first_starts_that_became_something_else_on_PET-MAD": {"cyclo[C(CH3)(O)CHCHCHCHCH]*": 2, "CH3C(O)CHCHCHCCH* + H*": 1, "cyclo[CH(CHC(CH3)(O))CHCHCH]*": 1}, "formation_energy_eV": {"reaction": "7 CH4(g) + H2O(g) → CH3C(O)CHCHCHCHCH* + 11 H2(g)", "rev-vdW-DF2": 3.8, "r²SCAN+rVV10": 4.38, "optB88-vdW": 3.91, "RPBE": 6.86, "range": "3.06 eV, 65% of their mean size (0.58 eV without RPBE)", "signs": "agree"}, "in_rev-vdW-DF2": {"bonded": "C to 3 Mo (×2); C to 1 Mo (×3); H to 1 Mo (×2); C to 2 Mo; O to 2 Mo", "bonds_to_the_slab_Å": {"C1–Mo(s)": [2.17, 2.3, 2.35], "C3–Mo(s)": [2.22], "C5–Mo(s)": [2.38, 2.43, 2.66], "H6–Mo(s)": [2.02], "C7–Mo(s)": [2.25], "C9–Mo(s)": [2.34, 2.42], "H10–Mo(s)": [2.07], "C11–Mo(s)": [2.27], "O16–Mo(s)": [2.13, 2.21]}, "own_bonds_Å": {"C1–C3": 1.45, "C3–C5": 1.45, "C5–H6": 1.16, "C5–C7": 1.47, "C7–C9": 1.45, "C9–H10": 1.15, "C9–C11": 1.47, "C11–C12": 1.5, "C11–O16": 1.38}, "bader_charge_e": -2.1, "bader_charges_e": {"C1": -0.62, "C3": -0.15, "C5": -0.28, "C7": -0.17, "C9": -0.28, "C11": 0.38, "C12": 0.04, "O16": -1.11}, "work_function_eV": {"clean": 4.84, "with_it": 4.18}, "d_band_centre_of_the_bonded_atoms_when_clean_eV": -0.21, "largest_move_of_a_slab_atom_Å": 0.14, "wavenumbers_cm-1": "119 122 183 200 211 259 287 303 340 386 398 422 433 479 498 514 537 578 683 706 770 781 949 956 968 994 1005 1068 1084 1132 1150 1161 1200 1232 1262 1324 1350 1366 1420 1424 2334 2408 2637 2904 2997 3021 3032 3050", "poses_and_their_eV_above_it_on_the_structures_mesh": [["C to 3 Mo (×2); C to 1 Mo (×3); H to 1 Mo (×2); C to 2 Mo; O to 2 Mo", 0.0], ["C to 3 Mo; C to 2 Mo (×5); H to 1 Mo; O to 2 Mo", 0.01], ["C to 3 Mo; H to 1 Mo; C to 1 Mo (×2); C to 2 Mo (×3); O to 2 Mo", 0.43], ["C to 3 Mo; C to 2 Mo (×4); C to 1 Mo; O to 2 Mo", 0.48]], "structure_Å": "C1 0.00 0.00 1.60; H2 0.90 -0.50 2.07; C3 -1.21 -0.50 2.22; H4 -1.17 -1.32 2.95; C5 -2.48 0.11 1.89; H6 -2.46 1.26 1.97; C7 -3.77 -0.49 2.26; H8 -3.77 -1.33 2.96; C9 -5.00 0.19 1.92; H10 -4.99 1.34 2.03; C11 -6.31 -0.41 2.19; C12 -6.57 -1.29 3.38; H13 -7.55 -1.77 3.28; H14 -5.81 -2.07 3.48; H15 -6.58 -0.68 4.31; O16 -7.40 0.30 1.75; Mo(s) 1.32 -1.10 -0.01; Mo(s) 0.37 1.53 0.11; Mo(s) -1.41 -0.98 0.07; Mo(s) -4.12 -0.97 0.09; Mo(s) -2.39 1.62 -0.01; Mo(s) -5.09 1.64 -0.02; Mo(s) -6.86 -1.05 0.08; Mo(s) -7.85 1.60 0.12"}, "run_times": ["a search for a fragment's poses with the learned potential PET-MAD (80 atoms): 446 s on 16 vCPUs (AMD EPYC).", "relaxations with a learned potential, and not DFT (80 atoms): 15 s on one shared H100.", "rev-vdW-DF2 relaxation of a slab, 5 runs (64 to 80 atoms): 29 to 286 s each on 16 vCPUs (AMD EPYC, Intel Xeon).", "rev-vdW-DF2 single point on a slab, with a search for lower electronic states, 4 runs (64 to 80 atoms): 20 to 521 s each on 16 vCPUs (AMD EPYC).", "r²SCAN+rVV10 single point on a slab, with a search for lower electronic states, 2 runs (64 to 80 atoms): 166 to 707 s each on 16 vCPUs (AMD EPYC, Intel Xeon).", "optB88-vdW single point on a slab, with a search for lower electronic states, 2 runs (64 to 80 atoms): 41 to 117 s each on 16 vCPUs (AMD EPYC, Intel Xeon).", "RPBE single point on a slab, with a search for lower electronic states, 2 runs (64 to 80 atoms): 45 to 223 s each on 16 vCPUs (AMD EPYC, Intel Xeon).", "rev-vdW-DF2 force constants of an adsorbate by finite differences in the DFT code, 3 runs (80 atoms): 1,110 to 1,905 s each on 16 vCPUs (Intel Xeon)."]}